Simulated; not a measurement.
{"material": "amorphous Hf₉₂Ta₈ oxide", "family": "amorphous high-κ oxides", "design": {"base": "Hf", "second": "Ta", "second_percent": 8, "third": null, "third_percent": 0, "fourth": null, "fourth_percent": 0, "nitrogen": 0}, "nominal_atomic_percent": {"Hf": 30.26, "O": 67.11, "Ta": 2.63}, "method": "One cell of this glass, which learned potentials quenched from the melt and DFT then relaxed. One cell's values scatter about the glass's. Springs kept the hot anions from pairing. So fast a quench leaves more disorder than a real glass has, and the composition may really crystallise or unmix. VASP then calculated the cells in r²SCAN+rVV10 at one k-point, without spin. A cell counts as relaxed if no force is over 0.15 eV/Å. A learned potential proposes how the ions follow a strain or a field, and directions in which it slides are pinned. That can leave one cell's modulus a fifth too high. The moduli are Voigt's averages, an upper bound. Neighbours are counted within 1.32 times the cation's usual distance to its three nearest anions, and their means are over the cations. The mean bond length averages each kind of bond's median. The formation energy is from the elements' crystals and molecules, whose runs had their own cutoff and k-meshes, with no correction. The electrons' responses are plain r²SCAN's. The spectrum is of independent electrons on a finer mesh, with the empty bands raised by HSE06's shift. Tauc's line is fitted where α is 30,000 to 200,000 per cm, and no gap is given where it ends well below the cells' lowest transitions. The index is at 633 nm, from ε∞ in a finite field, with that spectrum's dispersion.", "check_against_measurements": {"summary": "Against measurements on dense films and bulk glasses of oxides and oxynitrides, this method's mean error, and its root-mean-square error in a change, were: density 1% low and 5% (45 cases); Young's modulus 18% low and 21% (29 cases); index 1% high and 3% (34 cases); dielectric constant κ 3% low and 37% (76 cases); Tauc gap 13% low and 23% (31 cases, and 1 with no value). Over amorphous materials of all sorts, they were 1% high and 2% for 50 bond lengths, and 1% high and 13% for 53 coordination numbers. No formation energy or thermal conductivity was compared.", "properties": {"density": {"bar": "met", "least_change_taken_as_resolved": "12%"}, "Young's modulus": {"bar": "missed, with an error in a change of 21% (23% among films), against a bar of 11% and 64% for predicting no change", "least_change_taken_as_resolved": "26%"}, "refractive index": {"bar": "missed, with an error in a change of 4.1% among films, against a bar of 3.5% and 19% for predicting no change", "least_change_taken_as_resolved": "7%"}, "dielectric constant κ": {"bar": "missed, with an error in a change of 37% (45% among films), against a bar of 15% and 90% for predicting no change", "least_change_taken_as_resolved": "57%"}, "Tauc gap": {"bar": "missed, with an error in a change of 23%, against a bar of 9% and 39% for predicting no change", "least_change_taken_as_resolved": "26%"}, "mean bond length": {"bar": "missed, with an error in a change of 2.7% among films, against a bar of 2% and 22% for predicting no change", "least_change_taken_as_resolved": "4%"}, "mean coordination number": {"bar": "missed, with an error in a change of 13% (15% among films), against a bar of 10% and 69% for predicting no change", "least_change_taken_as_resolved": "17%"}}}, "atoms_in_the_cell": {"Hf": 29, "O": 68, "Ta": 4}, "density_g_per_cm3": 9.499, "youngs_modulus_gpa": 132.695, "mean_coordination": 6.576, "mean_bond_length_angstrom": 2.099, "formation_energy_ev_per_atom": -3.627, "static_dielectric_constant": 21.899, "refractive_index": 2.125, "tauc_gap_ev": 4.861, "bulk_modulus_gpa": 115.566, "shear_modulus_gpa": 50.7, "electronic_dielectric_constant": 4.377, "hse06_gap_between_levels_at_gamma_ev": 4.89, "failures": [], "structure_from_the_learned_potential": {"cubic_cell_side_angstrom": 10.727, "positions_angstrom": {"Hf": [[6.974, 8.64, 2.565], [1.422, 0.732, 2.912], [1.07, 4.165, 5.836], [8.184, 5.881, 5.994], [4.364, 5.582, 10.197], [9.44, 10.129, 3.81], [5.207, 8.481, 10.572], [6.951, 10.411, 5.734], [7.023, 0.186, 9.41], [9.937, 8.548, 7.26], [8.054, 7.518, 9.436], [3.916, 3.529, 2.626], [0.766, 4.042, 2.28], [7.28, 2.93, 5.273], [3.471, 6.872, 2.49], [5.591, 7.548, 7.339], [8.783, 2.893, 0.239], [9.335, 9.772, 0.613], [3.639, 1.917, 5.821], [10.644, 0.88, 6.602], [3.85, 0.777, 0.131], [6.344, 1.082, 2.543], [5.887, 2.768, 8.131], [6.799, 4.628, 2.441], [4.0, 9.652, 4.819], [4.148, 5.299, 5.536], [2.546, 8.311, 7.728], [0.4, 5.78, 9.621], [2.567, 3.328, 8.609]], "O": [[5.646, 8.9, 5.91], [9.801, 6.822, 8.391], [1.477, 7.617, 9.443], [2.612, 5.01, 2.081], [10.552, 6.128, 3.31], [3.309, 3.464, 4.542], [8.847, 9.341, 9.003], [1.99, 5.78, 4.824], [9.588, 7.31, 0.068], [0.475, 9.051, 4.131], [0.205, 5.476, 0.89], [7.417, 8.608, 0.415], [3.249, 9.788, 6.682], [3.434, 9.604, 9.955], [7.764, 2.671, 9.085], [2.125, 2.49, 2.318], [9.097, 10.151, 6.15], [6.023, 5.977, 6.092], [4.736, 5.495, 3.55], [1.553, 2.199, 6.474], [8.545, 0.76, 10.62], [4.693, 4.166, 8.87], [5.157, 4.649, 1.139], [7.686, 7.418, 7.34], [2.527, 10.408, 1.474], [2.416, 5.025, 9.798], [10.229, 1.842, 8.369], [3.538, 7.233, 0.433], [5.421, 3.235, 6.121], [7.918, 10.497, 2.208], [7.299, 2.669, 1.551], [9.045, 2.285, 6.226], [9.408, 4.447, 9.624], [7.551, 6.604, 2.623], [10.437, 0.011, 2.102], [0.637, 9.906, 7.499], [2.925, 4.387, 6.844], [5.494, 1.489, 9.68], [7.598, 1.098, 4.336], [3.737, 7.074, 6.466], [7.573, 4.154, 7.103], [2.995, 8.087, 4.017], [7.777, 9.016, 4.393], [6.229, 6.584, 9.887], [6.217, 9.07, 8.82], [3.919, 1.962, 7.769], [9.272, 8.429, 2.33], [10.456, 2.743, 1.208], [0.039, 0.812, 4.525], [2.82, 0.524, 4.361], [0.335, 3.583, 4.127], [4.544, 1.74, 1.781], [0.425, 9.719, 10.568], [1.584, 7.763, 1.838], [4.17, 7.393, 8.819], [5.231, 7.837, 1.923], [1.055, 7.546, 6.579], [5.683, 10.385, 0.508], [8.51, 4.803, 1.352], [5.554, 10.03, 3.353], [5.165, 0.696, 5.422], [7.794, 4.619, 4.356], [6.874, 0.811, 7.46], [9.635, 7.297, 5.47], [2.608, 2.094, 10.147], [9.875, 4.783, 6.385], [0.668, 4.181, 8.141], [5.902, 3.01, 3.527]], "Ta": [[9.416, 6.514, 1.818], [9.361, 3.443, 7.916], [0.727, 7.306, 4.657], [1.918, 8.781, 0.319]]}}, "structure_relaxed_by_dft": {"cubic_cell_side_angstrom": 10.69, "positions_angstrom": {"Hf": [[6.952, 8.595, 2.558], [1.409, 0.705, 2.915], [1.069, 4.164, 5.818], [8.165, 5.873, 5.938], [4.319, 5.562, 10.147], [9.389, 10.134, 3.788], [5.192, 8.437, 10.542], [6.937, 10.371, 5.716], [7.008, 0.165, 9.368], [9.904, 8.502, 7.212], [8.023, 7.476, 9.389], [3.898, 3.493, 2.617], [0.758, 4.027, 2.285], [7.236, 2.905, 5.245], [3.457, 6.822, 2.487], [5.57, 7.517, 7.317], [8.746, 2.891, 0.244], [9.302, 9.733, 0.601], [3.624, 1.898, 5.805], [10.604, 0.875, 6.595], [3.848, 0.771, 0.102], [6.316, 1.063, 2.525], [5.867, 2.76, 8.102], [6.76, 4.613, 2.439], [3.998, 9.611, 4.805], [4.142, 5.275, 5.524], [2.532, 8.321, 7.712], [0.395, 5.772, 9.593], [2.539, 3.299, 8.574]], "O": [[5.631, 8.87, 5.888], [9.766, 6.795, 8.339], [1.469, 7.591, 9.405], [2.603, 4.983, 2.063], [10.524, 6.106, 3.304], [3.289, 3.453, 4.536], [8.793, 9.32, 8.974], [2.01, 5.76, 4.784], [9.572, 7.29, 0.051], [0.49, 9.074, 4.105], [0.204, 5.453, 0.891], [7.388, 8.556, 0.411], [3.274, 9.795, 6.677], [3.419, 9.566, 9.898], [7.742, 2.683, 9.054], [2.108, 2.471, 2.336], [9.066, 10.123, 6.141], [6.015, 5.965, 6.056], [4.737, 5.46, 3.539], [1.55, 2.198, 6.474], [8.505, 0.767, 10.588], [4.663, 4.144, 8.841], [5.125, 4.634, 1.132], [7.674, 7.418, 7.292], [2.535, 10.352, 1.475], [2.384, 4.999, 9.769], [10.205, 1.843, 8.357], [3.506, 7.218, 0.445], [5.381, 3.237, 6.105], [7.884, 10.447, 2.188], [7.266, 2.66, 1.564], [9.003, 2.269, 6.216], [9.369, 4.454, 9.598], [7.532, 6.576, 2.636], [10.394, 0.023, 2.081], [0.656, 9.865, 7.473], [2.919, 4.379, 6.835], [5.486, 1.484, 9.66], [7.603, 1.072, 4.307], [3.724, 7.067, 6.448], [7.536, 4.142, 7.058], [2.961, 8.052, 4.015], [7.761, 8.975, 4.382], [6.209, 6.548, 9.836], [6.187, 9.025, 8.786], [3.907, 1.94, 7.756], [9.241, 8.401, 2.316], [10.407, 2.728, 1.221], [0.039, 0.834, 4.518], [2.819, 0.515, 4.356], [0.313, 3.573, 4.129], [4.519, 1.718, 1.766], [0.43, 9.689, 10.522], [1.562, 7.725, 1.864], [4.148, 7.352, 8.801], [5.207, 7.789, 1.929], [1.072, 7.541, 6.529], [5.664, 10.333, 0.527], [8.455, 4.798, 1.324], [5.531, 9.973, 3.353], [5.177, 0.713, 5.379], [7.78, 4.582, 4.331], [6.848, 0.819, 7.436], [9.624, 7.283, 5.43], [2.587, 2.097, 10.138], [9.832, 4.771, 6.353], [0.648, 4.183, 8.097], [5.868, 2.978, 3.525]], "Ta": [[9.389, 6.492, 1.807], [9.322, 3.445, 7.887], [0.778, 7.313, 4.598], [1.919, 8.753, 0.341]]}}, "run_times": ["melt and quench on the learned potential PET-MAD-S 1.6 (with VASP's single points, to correct its pressure), 6 runs (100 to 101 atoms): 3,128 to 9,384 s each on 4 vCPUs (AMD EPYC, Intel Xeon).", "r²SCAN+rVV10 relaxation in VASP, 6 runs (100 to 101 atoms): 362 to 1,089 s each on 16 vCPUs (AMD EPYC).", "r²SCAN response to a field in VASP, 4 runs (100 to 101 atoms): 879 to 1,934 s each on 16 vCPUs (AMD EPYC, Intel Xeon).", "r²SCAN+rVV10 force constants in VASP, 4 runs (100 to 101 atoms): 587 to 951 s each on 16 vCPUs (AMD EPYC, Intel Xeon).", "r²SCAN+rVV10 elastic constants in VASP, 6 runs (100 to 101 atoms): 887 to 1,395 s each on 16 vCPUs (AMD EPYC, Intel Xeon).", "HSE06 levels in VASP, 4 runs (100 to 101 atoms): 216 to 419 s each on 16 vCPUs (AMD EPYC, Intel Xeon).", "r²SCAN optical spectrum in VASP, 4 runs (100 to 101 atoms): 643 to 1,176 s each on 16 vCPUs (AMD EPYC, Intel Xeon)."]}